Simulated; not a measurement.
{"title": "Selective deposition: Mo(CO)₆ [hexacarbonylmolybdenum] on a layer of the inhibitor AcOH [acetic acid] on amorphous Si₃N₄ with 4.3 NH₂ and 4.3 NH per nm²", "layer": {"each_molecule_binds_by": "AcOH + NH₂* → C₂H₃O₂* + NH₃", "molecules_in_the_full_cell": 5, "molecules_per_nm2": 4.3, "note": "The layer is taken as given here, whether or not it would form and last at a process's temperature."}, "notation": "A star marks what is bound to the surface, and an inhibitor's group is written as its formula in square brackets.", "series": [{"series": "Selective deposition: Mo(CO)₆ [hexacarbonylmolybdenum] on a layer of AcOH [acetic acid] on each surface", "what_changes": "the surface"}, {"series": "Selective deposition: each precursor on a layer of AcOH [acetic acid] on amorphous Si₃N₄ with 4.3 NH₂ and 4.3 NH per nm²", "what_changes": "the precursor"}, {"series": "Selective deposition: Mo(CO)₆ [hexacarbonylmolybdenum] on a layer of each inhibitor on amorphous Si₃N₄ with 4.3 NH₂ and 4.3 NH per nm²", "what_changes": "the inhibitor"}], "method": {"slab": "The slab was cut from a glass that learned NEP potentials quenched from the melt, and that r²SCAN+rVV10 relaxed to zero stress. Its lower part is held, and the cut bonds there are capped with H. The learned PET-MAD-S 1.6 annealed both the glass and the slab's top, and r²SCAN+rVV10 then chose among several forms. Learned potentials proposed the layer's packing. For this record DFT relaxed all but the 39 held atoms of the slab's 125 (Si₃₁C₁₀H₃₃N₄₁O₁₀), in a periodic cell of 10.73 by 10.87 Å at 87° (1.16 nm²) that is 27.5 Å high. Those atoms and that height are the full layer's.", "dft": "Plane-wave PAW DFT, with a cutoff of 540 eV (around which the plane waves fade out), the Γ point alone, Gaussian smearing of 0.01 eV and a dipole correction. Each gas is one molecule in a box, at the same cutoff. Structures were converged on r²SCAN+rVV10's own forces, to 0.05 eV/Å, or at worst 0.1, unless a doubt says otherwise, by our optimiser, in which a learned potential only chooses the next point. Each energy is then a single point with a search for lower electronic states, magnetic ones included. The values in HSE06-D3(BJ), optB88-vdW, rev-vdW-DF2 and ωB97M-V are such single points on r²SCAN+rVV10's structures, and not those methods' own minima or saddles.", "search": "The structures were proposed by the potential PET-MAD (PET-MAD-S 1.6, learned from r²SCAN without spin), with D3(BJ) added. For binding, the whole precursor was dropped on the layer from up to 32 starts, and the lowest were briefly annealed with the layer. A reaction's own start counts as bound too, unless the potential's way in to it has a hump that would hinder it. A lower start behind such a hump is noted, or listed as a reaction if it binds by over 1.8 eV. Each search's energies count from the lowest, in DFT, of a few forms of the layer alone, among them any lower one that it had itself made. These reactions were searched, unless a note says otherwise: the sort that is fastest on the clean face and up to two others, at the roomiest places that the layer leaves, and the likeliest of a few sorts of attack on the inhibitor. For each, the precursor was lowered into the layer from up to 32 starts, held with its bonds half made, and annealed. The lowest structures were climbed to saddles, or scanned along those bonds. Where the top was low, the precursor was also drawn back out by stages, to look for a higher point on its way in. DFT then converged the best path's top and its products, but didn't follow the path between them. A saddle has a negative curvature in DFT along the reacting bonds, and may have soft unstable motions besides. Where none was reached, the top is a structure that springs held, without the springs' energy, which can lie above or below the true saddle. Where the way in has a top too, the values are for the one whose free energy at 500 K is estimated to be higher, and each rate takes whichever is higher by its own method and temperature. A second learned potential also annealed some of the best structures, and its structure is used where DFT found that clearly lower. A lower pose or path, or another reaction altogether, may exist.", "states": "All of these are r²SCAN+rVV10's, unless a key names another method. An atom's number is its place in the cell, and a bonded neighbour is any atom within about 1.3 times the sum of the covalent radii, which at a saddle can be a mere contact. Energies count from the surface before the step, with any arriving gas far away. A slab's gap and edges are those of the whole thin slab at its k-points, surface states and underside included, so they aren't the material's own. The dipole is the whole cell's, and is positive where its positive end is on top. The room above a site is the mean distance to the inhibitors' nearest heavy atom from points 1.5, 3 and 4.5 Å above it, each counted up to 6 Å. Positions are those of the precursor and the atoms that hold it, with the vacuum along +z.", "rates": "Rates are by transition-state theory, from each named method's energies on r²SCAN+rVV10's structures, with a value for each temperature. The spread is the range of the methods' logarithms. rev-vdW-DF2 and optB88-vdW are close kin, so their agreement shows little. Gases are ideal, with their translation, rigid rotation, symmetry number and spin. Calculated vibrations are r²SCAN+rVV10's harmonic ones, of the whole molecule and of the surface's light atoms that it engages. A small imaginary one counts as real, and any under 50 cm⁻¹ is raised to that. Estimated vibrations come from a rule of ours, which turns a gas's rigid motions into soft vibrations and is fitted to calculated ones, so their prefactors are only typical ones. On 919 calculated states, most of them outside that fit, it misses the free energy's thermal part by 12% on average (about 13-fold in a rate at 280 °C), and by far more with bulky ligands, so it's shifted to match a like calculated state where there is one. For a bulky precursor that is bonded or reacting on an insulator's layer, that shift instead comes from fits of ours to how tightly its structure is held, made on about 4,000 calculated states. With each face left out in turn, they miss those states' thermal part by 5% on average (about threefold in a rate at 250 °C). They're less sure in the most crowded states, and at a top that is no saddle. Every site is taken to cover 0.2 nm², to match the calculated one, to ignore its neighbours and to trap each molecule that strikes it while it's empty. Desorption follows from that by detailed balance. “At once” marks a constant over kT/h, about 10¹³ s⁻¹, where this theory fails and no spread is given. A reaction's rate is how fast an unreacted site is converted for good, if that were its only reaction. A product can fall back until its by-product leaves, or until a further step uses it up, which is assumed to take a second. Only the time that a site spends unreacted is counted, so a rate can exceed that step's. The rate includes the wait for a molecule, so it can't exceed the collisions, and methods that all reach that limit may still differ on the barrier. Tunnelling, other conformers and a weakly bound molecule's free gliding are left out, so the spread isn't the whole error. These are single steps on an ideal face, and not rates of growth."}, "known_errors": ["This method's transition states missed our check against measurements: r²SCAN+rVV10 put 18 of 19, mostly of small molecules on silicon and metals, lower against the gas than experiments do, and was off by 0.38 eV on average (76% of their mean size, or 3.7 decades in a rate at 250 °C), and rev-vdW-DF2 by 0.30 eV (59%). A second check judged r²SCAN+rVV10's mean errors by pass marks that we fixed beforehand. Its measurements are mostly of small molecules, and its desorptions mostly of weakly bound ones, near 200 K. The 55 free-energy barriers to desorption from metals were 22% off, mostly too high, which passes, but is no better than guessing one value for all (rev-vdW-DF2 was 30% off, mostly too low, and misses). Without Au and Ag r²SCAN+rVV10's error is 32%, which would miss. The 31 on bare oxides and graphite were 18% off, which passes (rev-vdW-DF2 was 29% off, and misses). The 20 prefactors of desorption were 1.5 decades off, mostly too high, which only just passes, but is no better than guessing one value for all. The 16 free-energy barriers to a first reaction on metals were 26% off, mostly too low, which misses (rev-vdW-DF2 was 26% off, mostly too low, and misses). The 14 free-energy barriers to a layer's decomposition on metals were 51% off, mostly too high, which misses, and is no better than guessing one value for all (rev-vdW-DF2 was 50% off, and misses). The worst was four times too high, in a perfect layer that left its fragments no free site, and 3 more layers gave no value. The 10 chances that a precursor reacts at a collision were 4.2 decades off, too high in 8, which misses, and is no better than guessing one value for all (rev-vdW-DF2 was 4.0 decades off, too high in 8, and misses). About half of those references are our estimates from the dose that saturates a face, whereas the calculation is for its best site. The 12 chances that H₂ or CH₄ reacts at a collision with a metal were 1.6 decades off, too high in 12, which passes (rev-vdW-DF2 was 1.0 decades off, too high in 10, and passes). The 43 full layers' densities were 27% off, which misses. On metals the outcome was right for 42 of 43 molecules that react on heating, and 18 of 27 that leave whole, which misses. Another 5 of its slowest cases hadn't ended. No rate was checked for a precursor of Mo, Ru or Hf, on a native oxide, or for any precursor on a layer.", "The layer is one packing in a small periodic cell, on an ideal slab, and a missing molecule repeats in every cell. A real layer has a range of gaps, and boundaries and dirt, and can spread aside to make room. A co-reactant can also change it, as by hydrolysing a silane's remaining ligands. So these numbers don't say whether a real film grows. No barrier in a layer has been checked against a measurement.", "Forty cases on layers were searched again, from another seed and with twice the effort. In r²SCAN+rVV10, 76 bound states moved by 0.06 eV on average (5% of the binding), and three were lower by 0.2 to 0.9 eV. 126 reactions' tops moved by 0.15 eV (13% of their mean distance from the gas's level): 12 were lower by 0.2 to 1.3 eV, and 14 higher by 0.2 to 1.0. So the fastest rate at 250 °C moved over a hundredfold on 17 of 75 faces. Both searches share their potentials and their rules for sites, and can miss the same path.", "Outside the rates, energies are electronic ones, extrapolated to no smearing, with no zero-point, thermal or entropy terms and no spin–orbit coupling. They hold for this slab and coverage, and the slab's size wasn't varied for this case.", "These are calculated steps on ideal slabs, and no forecast of whether or where a film grows, even where the methods agree. A rule that we built on such steps called 22 of 50 published cases of selective deposition rightly (44%), where always saying “no selectivity” gets 25.", "The Si₃N₄ slab isn't in its lowest form. The values here count from the slab as it was prepared, unless they say otherwise."], "doubts": ["This is one patch of 1.2 nm² of one glass, whose sites differ from each other and from other patches'. Its top has tetrahedra that share an edge, which may be unusually reactive."], "on_the_full_layer": {"the_layer_alone": {"room_above_the_roomiest_site_Å": 3.1, "gap_eV": {"r²SCAN+rVV10": 3.98, "HSE06-D3(BJ)": 4.91}, "band_edges_from_the_vacuum_eV": {"r²SCAN+rVV10": {"highest_filled": -5.24, "lowest_empty": -1.26}, "HSE06-D3(BJ)": {"highest_filled": -5.87, "lowest_empty": -0.96}}, "dipole_e_Å": 0.0}, "binding": {"value": {"quantity": "adsorption energy of the whole precursor, which is negative where it binds", "eV": {"r²SCAN+rVV10": -0.62, "HSE06-D3(BJ)": -0.64, "optB88-vdW": -0.78, "rev-vdW-DF2": -0.51, "ωB97M-V": -0.68}, "agreement": "The slab's 5 methods with dispersion agree on the sign, and span 0.27 eV, or 44% of r²SCAN+rVV10's value."}, "held_by": "hydrogen bonding of its O to the face's H", "shortest_distances_Å": {"its O to the face's H": 2.19}, "height_of_its_Mo_above_the_undisturbed_layer's_highest_heavy_atom_Å": 1.9, "bader_charge_of_the_bound_molecule_e": -0.02}, "reactions": [{"sort": "loss of its CO to the gas", "equation": "Mo(CO)₆ → Mo(CO)₅* + CO", "outcome": "DFT converged a saddle, which in the learned potential leads from the whole precursor to the products. On the way in between the inhibitors, the potential found no hump that lay above both its own top of the reaction and a level 1.1 eV under the gas.", "values": [{"quantity": "energy of the saddle, from the layer and the gas apart", "eV": {"r²SCAN+rVV10": 1.31, "HSE06-D3(BJ)": 1.33, "optB88-vdW": 1.15, "rev-vdW-DF2": 1.56, "ωB97M-V": 1.12}, "agreement": "The slab's 5 methods with dispersion agree on the sign, and span 0.44 eV, or 34% of r²SCAN+rVV10's value."}, {"quantity": "barrier, from the bound precursor to the saddle", "eV": {"r²SCAN+rVV10": 1.93, "HSE06-D3(BJ)": 1.97, "optB88-vdW": 1.93, "rev-vdW-DF2": 2.07, "ωB97M-V": 1.8}, "agreement": "The slab's 5 methods with dispersion span 0.27 eV, or 14% of r²SCAN+rVV10's value."}, {"quantity": "that top less the same reaction's on the clean face, each from its own reactants apart, in its own cell and at its own best site, which needn't be the same one", "eV": {"r²SCAN+rVV10": 0.77, "HSE06-D3(BJ)": 0.84, "optB88-vdW": 0.73, "rev-vdW-DF2": 0.9, "ωB97M-V": 0.55}, "agreement": "The slab's 5 methods with dispersion agree on the sign, and span 0.35 eV, or 45% of r²SCAN+rVV10's value."}, {"quantity": "reaction energy with all the products on the surface, from the layer and the gas apart", "eV": {"r²SCAN+rVV10": 0.68, "HSE06-D3(BJ)": 0.69, "optB88-vdW": 0.55, "rev-vdW-DF2": 0.96, "ωB97M-V": 0.45}, "agreement": "The slab's 5 methods with dispersion agree on the sign, and span 0.51 eV, or 75% of r²SCAN+rVV10's value."}, {"quantity": "reaction energy with its last product in the gas, from the layer and the gas apart", "eV": {"r²SCAN+rVV10": 0.84, "HSE06-D3(BJ)": 0.85, "optB88-vdW": 0.77, "rev-vdW-DF2": 1.09, "ωB97M-V": 0.63}, "agreement": "The slab's 5 methods with dispersion agree on the sign, and span 0.46 eV, or 55% of r²SCAN+rVV10's value."}], "states": [{"state": "the reaction's top", "energy_eV": 1.31, "lengths_Å": {"Mo126–N72": 3.25, "Mo126–C127": 3.18}, "height_of_its_Mo_above_the_undisturbed_layer's_highest_heavy_atom_Å": 0.2, "bonded_neighbours_Å": {"N72": "H90 1.01, Si69 1.77, Si59 1.77", "Mo126": "C137 1.93, C129 2.02, C131 2.04, C133 2.05, C135 2.06", "C127": "O128 1.13"}, "bader_charges_e": {"N72": -1.93, "Mo126": 1.41, "C127": 1.18}, "gap_eV": {"r²SCAN+rVV10": 2.46, "HSE06-D3(BJ)": 3.29}, "dipole_e_Å": -0.49}, {"state": "the products on the surface", "energy_eV": 0.68, "lengths_Å": {"Mo126–N72": 2.57, "Mo126–C127": 4.91}, "height_of_its_Mo_above_the_undisturbed_layer's_highest_heavy_atom_Å": -0.4, "bonded_neighbours_Å": {"N72": "H90 1.02, Si69 1.79, Si59 1.80, Mo126 2.57", "Mo126": "C137 1.94, C129 2.02, C131 2.03, C133 2.04, C135 2.05, N72 2.57", "C127": "O128 1.13"}, "bader_charges_e": {"N72": -1.92, "Mo126": 1.44, "C127": 1.22}, "gap_eV": {"r²SCAN+rVV10": 2.94, "HSE06-D3(BJ)": 3.65}, "dipole_e_Å": -0.72}, {"state": "the surface without what leaves", "energy_eV": 0.84, "lengths_Å": {"Mo126–N72": 2.58}, "height_of_its_Mo_above_the_undisturbed_layer's_highest_heavy_atom_Å": -0.4, "bonded_neighbours_Å": {"N72": "H90 1.02, Si69 1.79, Si59 1.80, Mo126 2.58", "Mo126": "C137 1.94, C129 2.02, C131 2.03, C133 2.04, C135 2.04, N72 2.58"}, "bader_charges_e": {"N72": -1.92, "Mo126": 1.43}, "gap_eV": {"r²SCAN+rVV10": 2.93, "HSE06-D3(BJ)": 3.65}, "dipole_e_Å": -0.72}]}, {"sort": "a reaction in which the face's Si–N bond parts", "equation": "Mo(CO)₆ → MoC₆O₆(NH₂)*, with what it took from the face in brackets", "outcome": "DFT converged a saddle, which in the learned potential leads from the whole precursor to the products. On the way in between the inhibitors, the potential found no hump that lay above both its own top of the reaction and a level 1.1 eV under the gas.", "values": [{"quantity": "energy of the saddle, from the layer and the gas apart", "eV": {"r²SCAN+rVV10": 1.03, "HSE06-D3(BJ)": 1.05, "optB88-vdW": 0.96, "rev-vdW-DF2": 1.21, "ωB97M-V": 1.15}, "agreement": "The slab's 5 methods with dispersion agree on the sign, and span 0.25 eV, or 24% of r²SCAN+rVV10's value."}, {"quantity": "barrier, from the bound precursor to the saddle", "eV": {"r²SCAN+rVV10": 1.65, "HSE06-D3(BJ)": 1.69, "optB88-vdW": 1.73, "rev-vdW-DF2": 1.71, "ωB97M-V": 1.83}, "agreement": "The slab's 5 methods with dispersion span 0.18 eV, or 11% of r²SCAN+rVV10's value."}, {"quantity": "that top less the same reaction's on the clean face, each from its own reactants apart, in its own cell and at its own best site, which needn't be the same one", "eV": {"r²SCAN+rVV10": 0.03, "HSE06-D3(BJ)": 0.17, "optB88-vdW": 0.05, "rev-vdW-DF2": 0.17, "ωB97M-V": -0.01}, "agreement": "The slab's 5 methods with dispersion lie on both sides of zero, and span 0.18 eV."}, {"quantity": "reaction energy with all the products on the surface, from the layer and the gas apart", "eV": {"r²SCAN+rVV10": -0.62, "HSE06-D3(BJ)": -0.57, "optB88-vdW": -0.62, "rev-vdW-DF2": -0.32, "ωB97M-V": -0.46}, "agreement": "The slab's 5 methods with dispersion agree on the sign, and span 0.30 eV, or 48% of r²SCAN+rVV10's value."}], "states": [{"state": "the reaction's top", "energy_eV": 1.03, "lengths_Å": {"O130–Si59": 2.14, "C129–N72": 1.49, "Si59–N72": 1.95}, "height_of_its_Mo_above_the_undisturbed_layer's_highest_heavy_atom_Å": 0.3, "bonded_neighbours_Å": {"Si59": "N55 1.69, N50 1.71, N49 1.75, N72 1.95, O130 2.14, Si69 2.49", "N72": "H90 1.02, C129 1.49, Si69 1.86, Si59 1.95", "C129": "O130 1.25, N72 1.49, Mo126 2.20", "O130": "C129 1.25, Si59 2.14"}, "bader_charges_e": {"Si59": 3.18, "N72": -1.64, "C129": 0.93, "O130": -1.29}, "gap_eV": {"r²SCAN+rVV10": 2.95, "HSE06-D3(BJ)": 3.71}, "dipole_e_Å": -0.79}, {"state": "the products on the surface", "energy_eV": -0.62, "lengths_Å": {"O130–Si59": 1.68, "C129–N72": 1.34, "Si59–N72": 2.99}, "height_of_its_Mo_above_the_undisturbed_layer's_highest_heavy_atom_Å": 0.5, "bonded_neighbours_Å": {"Si59": "O130 1.68, N55 1.68, N50 1.71, N49 1.71", "N72": "H90 1.01, C129 1.34, Si69 1.78", "C129": "O130 1.33, N72 1.34, Mo126 2.24", "O130": "C129 1.33, Si59 1.68"}, "bader_charges_e": {"Si59": 3.24, "N72": -1.61, "C129": 1.03, "O130": -1.44}, "gap_eV": {"r²SCAN+rVV10": 3.24, "HSE06-D3(BJ)": 3.95}, "dipole_e_Å": -0.95}]}, {"sort": "an attack at a lone pair of the inhibitor's O", "equation": "[C₂H₃O₂]* + Mo(CO)₆ → [C₂H₃O₂]Mo(CO)₅* + CO"}], "rates": {"celsius": [150, 250, 350], "gas_pressure_Pa": 10, "log10_collisions_with_a_site_per_second": [4.2, 4.2, 4.1], "the_whole_molecule": {"vibrations": "estimated", "entropy_of_adsorption_J_per_mol_K_at_250_C_and_1_bar": -162, "desorption": {"log10_prefactor_per_second_at_250_C": 16.4, "arrhenius_activation_energy_eV_at_250_C": {"r²SCAN+rVV10": 0.5, "rev-vdW-DF2": 0.39, "optB88-vdW": 0.66, "HSE06-D3(BJ)": 0.53, "ωB97M-V": 0.56}, "log10_rate_constant_per_second": {"r²SCAN+rVV10": [10.4, 11.6, 12.3], "rev-vdW-DF2": [11.7, 12.6, "at once"], "optB88-vdW": [8.5, 10.0, 11.0], "HSE06-D3(BJ)": [10.1, 11.3, 12.1], "ωB97M-V": [9.7, 11.0, 11.8], "spread": [3.2, 2.6, null]}}, "log10_share_of_sites_taken_if_it_did_not_react": {"r²SCAN+rVV10": [-6.2, -7.4, -8.2], "rev-vdW-DF2": [-7.5, -8.5, -9.1], "optB88-vdW": [-4.3, -5.9, -6.9], "HSE06-D3(BJ)": [-5.9, -7.2, -8.0], "ωB97M-V": [-5.5, -6.8, -7.7], "spread": [3.2, 2.6, 2.2]}}, "reactions": [{"equation": "Mo(CO)₆ → Mo(CO)₅* + CO", "vibrations": "estimated", "over_its_transition_state_from_the_bound_molecule": {"log10_prefactor_per_second_at_250_C": 11.9, "log10_rate_constant_per_second": {"r²SCAN+rVV10": [-10.8, -6.4, -3.5], "rev-vdW-DF2": [-12.5, -7.8, -4.7], "optB88-vdW": [-10.8, -6.5, -3.5], "HSE06-D3(BJ)": [-11.3, -6.9, -3.8], "ωB97M-V": [-9.3, -5.2, -2.5], "spread": [3.2, 2.6, 2.2]}}, "log10_rate_per_site_per_second_if_it_were_the_only_reaction": {"r²SCAN+rVV10": [-17.0, -13.8, -11.7], "rev-vdW-DF2": [-20.0, -16.3, -13.8], "optB88-vdW": [-15.1, -12.4, -10.5], "HSE06-D3(BJ)": [-17.2, -14.1, -11.9], "ωB97M-V": [-14.7, -12.0, -10.2], "spread": [5.3, 4.3, 3.6]}}, {"equation": "Mo(CO)₆ → MoC₆O₆(NH₂)*, with what it took from the face in brackets", "vibrations": "estimated", "over_its_transition_state_from_the_bound_molecule": {"log10_prefactor_per_second_at_250_C": 11.2, "log10_rate_constant_per_second": {"r²SCAN+rVV10": [-8.3, -4.6, -2.1], "rev-vdW-DF2": [-9.1, -5.2, -2.6], "optB88-vdW": [-9.3, -5.4, -2.7], "HSE06-D3(BJ)": [-8.8, -5.0, -2.4], "ωB97M-V": [-10.5, -6.3, -3.5], "spread": [2.2, 1.7, 1.4]}}, "log10_rate_per_site_per_second_if_it_were_the_only_reaction": {"r²SCAN+rVV10": [-14.5, -12.0, -10.4], "rev-vdW-DF2": [-16.6, -13.7, -12.3], "optB88-vdW": [-13.6, -11.3, -10.0], "HSE06-D3(BJ)": [-14.7, -12.2, -10.6], "ωB97M-V": [-16.0, -13.2, -11.5], "spread": [3.0, 2.4, 2.3]}}, {"equation": "[C₂H₃O₂]* + Mo(CO)₆ → [C₂H₃O₂]Mo(CO)₅* + CO, where the inhibitor's group is in square brackets", "vibrations": "calculated and estimated", "over_its_transition_state_from_the_bound_molecule": {"log10_prefactor_per_second_at_250_C": 12.1, "arrhenius_activation_energy_eV_at_250_C": {"r²SCAN+rVV10": 1.28, "rev-vdW-DF2": 1.37, "optB88-vdW": 1.3, "HSE06-D3(BJ)": 1.39, "ωB97M-V": 1.32}, "log10_rate_constant_per_second": {"r²SCAN+rVV10": [-3.1, -0.2, 1.8], "rev-vdW-DF2": [-4.2, -1.1, 1.0], "optB88-vdW": [-3.4, -0.4, 1.6], "HSE06-D3(BJ)": [-4.5, -1.3, 0.9], "ωB97M-V": [-3.6, -0.6, 1.4], "spread": [1.4, 1.1, 0.9]}}, "log10_reverse_rate_constant_per_second": {"r²SCAN+rVV10": [9.6, 10.2, 10.6], "rev-vdW-DF2": [9.4, 10.0, 10.4], "optB88-vdW": [9.4, 10.0, 10.4], "HSE06-D3(BJ)": [9.3, 9.9, 10.3], "ωB97M-V": [8.4, 9.2, 9.7], "spread": [1.2, 1.0, 0.9]}, "log10_chance_that_a_colliding_molecule_reacts_before_it_leaves": {"r²SCAN+rVV10": [-13.5, -11.8, -10.6], "rev-vdW-DF2": [-15.9, -13.7, -12.2], "optB88-vdW": [-11.9, -10.5, -9.5], "HSE06-D3(BJ)": [-14.6, -12.6, -11.3], "ωB97M-V": [-13.3, -11.6, -10.4], "spread": [4.0, 3.2, 2.7]}, "log10_rate_per_site_per_second_if_it_were_the_only_reaction": {"r²SCAN+rVV10": [-9.3, -7.6, -6.4], "rev-vdW-DF2": [-11.7, -9.6, -8.1], "optB88-vdW": [-7.7, -6.3, -5.3], "HSE06-D3(BJ)": [-10.4, -8.5, -7.2], "ωB97M-V": [-9.1, -7.4, -6.3], "spread": [4.0, 3.3, 2.8]}}]}}, "on_the_layer_with_one_molecule_missing": {"the_layer_alone": {"room_above_the_roomiest_site_Å": 3.6, "gap_eV": {"r²SCAN+rVV10": 4.02, "HSE06-D3(BJ)": 4.93}, "band_edges_from_the_vacuum_eV": {"r²SCAN+rVV10": {"highest_filled": -5.16, "lowest_empty": -1.15}, "HSE06-D3(BJ)": {"highest_filled": -5.79, "lowest_empty": -0.87}}, "dipole_e_Å": 0.08}, "binding": {"value": {"quantity": "adsorption energy of the whole precursor, which is negative where it binds", "eV": {"r²SCAN+rVV10": -0.63, "HSE06-D3(BJ)": -0.65, "optB88-vdW": -0.77, "rev-vdW-DF2": -0.46, "ωB97M-V": -0.67}, "agreement": "The slab's 5 methods with dispersion agree on the sign, and span 0.31 eV, or 49% of r²SCAN+rVV10's value."}, "held_by": "no bond or hydrogen bond, going by distances", "shortest_distances_Å": {"its O to the face's H": 2.58}, "height_of_its_Mo_above_the_undisturbed_layer's_highest_heavy_atom_Å": 1.0, "bader_charge_of_the_bound_molecule_e": -0.03}, "reactions": [{"sort": "loss of its CO to the gas", "equation": "Mo(CO)₆ → Mo(CO)₅* + CO", "outcome": "DFT converged a saddle, which in the learned potential leads from the whole precursor to the products. On the way in between the inhibitors, the potential found no hump that lay above both its own top of the reaction and a level 1.1 eV under the gas.", "values": [{"quantity": "energy of the saddle, from the layer and the gas apart", "eV": {"r²SCAN+rVV10": 0.56, "HSE06-D3(BJ)": 0.62, "optB88-vdW": 0.4, "rev-vdW-DF2": 0.8, "ωB97M-V": 0.46}, "agreement": "The slab's 5 methods with dispersion agree on the sign, and span 0.40 eV, or 71% of r²SCAN+rVV10's value."}, {"quantity": "barrier, from the bound precursor to the saddle", "eV": {"r²SCAN+rVV10": 1.19, "HSE06-D3(BJ)": 1.27, "optB88-vdW": 1.17, "rev-vdW-DF2": 1.26, "ωB97M-V": 1.13}, "agreement": "The slab's 5 methods with dispersion span 0.14 eV, or 12% of r²SCAN+rVV10's value."}, {"quantity": "that top less the same reaction's on the clean face, each from its own reactants apart, in its own cell and at its own best site, which needn't be the same one", "eV": {"r²SCAN+rVV10": 0.02, "HSE06-D3(BJ)": 0.13, "optB88-vdW": -0.02, "rev-vdW-DF2": 0.14, "ωB97M-V": -0.11}, "agreement": "The slab's 5 methods with dispersion disagree on the sign, and span 0.25 eV."}, {"quantity": "reaction energy with all the products on the surface, from the layer and the gas apart", "eV": {"r²SCAN+rVV10": 0.19, "HSE06-D3(BJ)": 0.2, "optB88-vdW": 0.05, "rev-vdW-DF2": 0.45, "ωB97M-V": 0.0}, "agreement": "The slab's 5 methods with dispersion span 0.45 eV, or 237% of r²SCAN+rVV10's value."}, {"quantity": "reaction energy with its last product in the gas, from the layer and the gas apart", "eV": {"r²SCAN+rVV10": 0.36, "HSE06-D3(BJ)": 0.38, "optB88-vdW": 0.27, "rev-vdW-DF2": 0.58, "ωB97M-V": 0.2}, "agreement": "The slab's 5 methods with dispersion agree on the sign, and span 0.38 eV, or 106% of r²SCAN+rVV10's value."}], "states": [{"state": "the reaction's top", "energy_eV": 0.56, "lengths_Å": {"Mo122–N72": 2.95, "Mo122–C123": 2.82}, "height_of_its_Mo_above_the_undisturbed_layer's_highest_heavy_atom_Å": -0.1, "bonded_neighbours_Å": {"N72": "H90 1.01, Si69 1.77, Si59 1.78", "Mo122": "C133 1.93, C129 2.03, C131 2.04, C127 2.06, C125 2.07", "C123": "O124 1.13"}, "bader_charges_e": {"N72": -1.93, "Mo122": 1.43, "C123": 1.11}, "gap_eV": {"r²SCAN+rVV10": 2.51, "HSE06-D3(BJ)": 3.24}, "dipole_e_Å": -0.42}, {"state": "the products on the surface", "energy_eV": 0.19, "lengths_Å": {"Mo122–N72": 2.42, "Mo122–C123": 5.04}, "height_of_its_Mo_above_the_undisturbed_layer's_highest_heavy_atom_Å": -0.6, "bonded_neighbours_Å": {"N72": "H90 1.02, Si69 1.80, Si59 1.81, Mo122 2.42", "Mo122": "C133 1.95, C131 2.02, C129 2.02, C127 2.05, C125 2.07, N72 2.42", "C123": "O124 1.13"}, "bader_charges_e": {"N72": -1.91, "Mo122": 1.45, "C123": 1.22}, "gap_eV": {"r²SCAN+rVV10": 2.99, "HSE06-D3(BJ)": 3.71}, "dipole_e_Å": -0.6}, {"state": "the surface without what leaves", "energy_eV": 0.36, "lengths_Å": {"Mo122–N72": 2.42}, "height_of_its_Mo_above_the_undisturbed_layer's_highest_heavy_atom_Å": -0.6, "bonded_neighbours_Å": {"N72": "H90 1.02, Si69 1.80, Si59 1.82, Mo122 2.42", "Mo122": "C133 1.95, C129 2.02, C131 2.03, C127 2.05, C125 2.06, N72 2.42"}, "bader_charges_e": {"N72": -1.91, "Mo122": 1.45}, "gap_eV": {"r²SCAN+rVV10": 3.02, "HSE06-D3(BJ)": 3.74}, "dipole_e_Å": -0.57}]}, {"sort": "a reaction in which the face's Si–N bond parts", "equation": "Mo(CO)₆ → MoC₆O₆(NH₂)*, with what it took from the face in brackets", "outcome": "DFT converged a saddle, which in the learned potential leads from the whole precursor to the products. On the way in between the inhibitors, the potential found no hump that lay above both its own top of the reaction and a level 1.1 eV under the gas.", "values": [{"quantity": "energy of the saddle, from the layer and the gas apart", "eV": {"r²SCAN+rVV10": 0.94, "HSE06-D3(BJ)": 0.9, "optB88-vdW": 0.89, "rev-vdW-DF2": 1.09, "ωB97M-V": 1.13}, "agreement": "The slab's 5 methods with dispersion agree on the sign, and span 0.24 eV, or 26% of r²SCAN+rVV10's value."}, {"quantity": "barrier, from the bound precursor to the saddle", "eV": {"r²SCAN+rVV10": 1.57, "HSE06-D3(BJ)": 1.55, "optB88-vdW": 1.66, "rev-vdW-DF2": 1.55, "ωB97M-V": 1.8}, "agreement": "The slab's 5 methods with dispersion span 0.25 eV, or 16% of r²SCAN+rVV10's value."}, {"quantity": "that top less the same reaction's on the clean face, each from its own reactants apart, in its own cell and at its own best site, which needn't be the same one", "eV": {"r²SCAN+rVV10": -0.05, "HSE06-D3(BJ)": 0.02, "optB88-vdW": -0.01, "rev-vdW-DF2": 0.05, "ωB97M-V": -0.03}, "agreement": "The slab's 5 methods with dispersion disagree on the sign, and span 0.10 eV, about a value near zero."}, {"quantity": "reaction energy with all the products on the surface, from the layer and the gas apart", "eV": {"r²SCAN+rVV10": -0.73, "HSE06-D3(BJ)": -0.72, "optB88-vdW": -0.72, "rev-vdW-DF2": -0.44, "ωB97M-V": -0.52}, "agreement": "The slab's 5 methods with dispersion agree on the sign, and span 0.29 eV, or 40% of r²SCAN+rVV10's value."}], "states": [{"state": "the reaction's top", "energy_eV": 0.94, "lengths_Å": {"O126–Si59": 2.13, "C125–N72": 1.47, "Si59–N72": 1.97}, "height_of_its_Mo_above_the_undisturbed_layer's_highest_heavy_atom_Å": 0.4, "bonded_neighbours_Å": {"Si59": "N55 1.70, N50 1.71, N49 1.75, N72 1.97, O126 2.13, Si69 2.49", "N72": "H90 1.02, C125 1.47, Si69 1.85, Si59 1.97", "C125": "O126 1.26, N72 1.47, Mo122 2.20", "O126": "C125 1.26, Si59 2.13"}, "bader_charges_e": {"Si59": 3.17, "N72": -1.64, "C125": 0.92, "O126": -1.3}, "gap_eV": {"r²SCAN+rVV10": 3.09, "HSE06-D3(BJ)": 3.85}, "dipole_e_Å": -0.76}, {"state": "the products on the surface", "energy_eV": -0.73, "lengths_Å": {"O126–Si59": 1.69, "C125–N72": 1.34, "Si59–N72": 3.01}, "height_of_its_Mo_above_the_undisturbed_layer's_highest_heavy_atom_Å": 0.5, "bonded_neighbours_Å": {"Si59": "N55 1.68, N50 1.70, N49 1.71, O126 1.69", "N72": "H90 1.01, C125 1.34, Si69 1.79", "C125": "O126 1.33, N72 1.34, Mo122 2.22", "O126": "C125 1.33, Si59 1.69"}, "bader_charges_e": {"Si59": 3.24, "N72": -1.6, "C125": 1.02, "O126": -1.44}, "gap_eV": {"r²SCAN+rVV10": 3.25, "HSE06-D3(BJ)": 3.98}, "dipole_e_Å": -0.92}]}, {"sort": "an attack at a lone pair of the inhibitor's O", "equation": "[C₂H₃O₂]* + Mo(CO)₆ → [C₂H₃O₂]Mo(CO)₅* + CO", "outcome": "DFT converged a saddle, which in the learned potential leads from the whole precursor to the products. On the way in between the inhibitors, the potential found no hump that lay above both its own top of the reaction and a level 1.1 eV under the gas.", "values": [{"quantity": "energy of the saddle, from the layer and the gas apart", "eV": {"r²SCAN+rVV10": 0.57, "HSE06-D3(BJ)": 0.63, "optB88-vdW": 0.41, "rev-vdW-DF2": 0.72, "ωB97M-V": 0.56}, "agreement": "The slab's 5 methods with dispersion agree on the sign, and span 0.31 eV, or 54% of r²SCAN+rVV10's value."}, {"quantity": "barrier, from the bound precursor to the saddle", "eV": {"r²SCAN+rVV10": 1.2, "HSE06-D3(BJ)": 1.28, "optB88-vdW": 1.17, "rev-vdW-DF2": 1.18, "ωB97M-V": 1.23}, "agreement": "The slab's 5 methods with dispersion span 0.11 eV, or 9% of r²SCAN+rVV10's value."}, {"quantity": "reaction energy with all the products on the surface, from the layer and the gas apart", "eV": {"r²SCAN+rVV10": 0.03, "HSE06-D3(BJ)": 0.02, "optB88-vdW": -0.15, "rev-vdW-DF2": 0.18, "ωB97M-V": -0.1}, "agreement": "The slab's 5 methods with dispersion disagree on the sign, and span 0.33 eV."}, {"quantity": "reaction energy with its last product in the gas, from the layer and the gas apart", "eV": {"r²SCAN+rVV10": 0.2, "HSE06-D3(BJ)": 0.21, "optB88-vdW": 0.07, "rev-vdW-DF2": 0.34, "ωB97M-V": 0.08}, "agreement": "The slab's 5 methods with dispersion agree on the sign, and span 0.27 eV, or 135% of r²SCAN+rVV10's value."}], "states": [{"state": "the reaction's top", "energy_eV": 0.57, "lengths_Å": {"Mo122–O118": 2.67, "Mo122–C123": 2.77}, "height_of_its_Mo_above_the_undisturbed_layer's_highest_heavy_atom_Å": 1.0, "bonded_neighbours_Å": {"O118": "C116 1.22", "Mo122": "C133 1.94, C127 2.03, C131 2.05, C129 2.05, C125 2.05", "C123": "O124 1.13"}, "bader_charges_e": {"O118": -1.25, "Mo122": 1.48, "C123": 1.14}, "gap_eV": {"r²SCAN+rVV10": 2.5, "HSE06-D3(BJ)": 3.21}, "dipole_e_Å": -0.45}, {"state": "the products on the surface", "energy_eV": 0.03, "lengths_Å": {"Mo122–O118": 2.25, "Mo122–C123": 5.83}, "height_of_its_Mo_above_the_undisturbed_layer's_highest_heavy_atom_Å": 0.5, "bonded_neighbours_Å": {"O118": "C116 1.23, Mo122 2.25", "Mo122": "C133 1.96, C129 2.04, C131 2.04, C125 2.05, C127 2.06, O118 2.25", "C123": "O124 1.13"}, "bader_charges_e": {"O118": -1.27, "Mo122": 1.49, "C123": 1.21}, "gap_eV": {"r²SCAN+rVV10": 2.87, "HSE06-D3(BJ)": 3.6}, "dipole_e_Å": -0.49}, {"state": "the surface without what leaves", "energy_eV": 0.2, "lengths_Å": {"Mo122–O118": 2.25}, "height_of_its_Mo_above_the_undisturbed_layer's_highest_heavy_atom_Å": 0.4, "bonded_neighbours_Å": {"O118": "C116 1.23, Mo122 2.25", "Mo122": "C133 1.96, C129 2.04, C131 2.04, C125 2.05, C127 2.05, O118 2.25"}, "bader_charges_e": {"O118": -1.27, "Mo122": 1.49}, "gap_eV": {"r²SCAN+rVV10": 2.87, "HSE06-D3(BJ)": 3.61}, "dipole_e_Å": -0.49}], "positions_Å": {"the reaction's top": "C116 5.89 2.41 14.99; O118 5.86 1.23 15.30; Mo122 6.09 0.11 17.72; C123 3.76 -0.39 16.30; O124 2.72 -0.79 16.50; C125 7.39 -1.07 16.65; O126 8.13 -1.70 16.06; C127 5.06 -1.52 18.37; O128 4.60 -2.42 18.91; C129 7.45 1.64 17.61; O130 8.29 2.41 17.71; C131 4.75 1.33 18.68; O132 4.01 2.00 19.23; C133 7.02 -0.24 19.37; O134 7.58 -0.46 20.36"}}], "rates": {"celsius": [150, 250, 350], "gas_pressure_Pa": 10, "log10_collisions_with_a_site_per_second": [4.2, 4.2, 4.1], "the_whole_molecule": {"vibrations": "estimated", "entropy_of_adsorption_J_per_mol_K_at_250_C_and_1_bar": -162, "desorption": {"log10_prefactor_per_second_at_250_C": 16.4, "arrhenius_activation_energy_eV_at_250_C": {"r²SCAN+rVV10": 0.52, "optB88-vdW": 0.65, "HSE06-D3(BJ)": 0.54, "ωB97M-V": 0.56}, "log10_rate_constant_per_second": {"r²SCAN+rVV10": [10.3, 11.5, 12.2], "rev-vdW-DF2": [12.3, "at once", "at once"], "optB88-vdW": [8.6, 10.1, 11.1], "HSE06-D3(BJ)": [10.0, 11.2, 12.1], "ωB97M-V": [9.7, 11.0, 11.9], "spread": [3.7, null, null]}}, "log10_share_of_sites_taken_if_it_did_not_react": {"r²SCAN+rVV10": [-6.1, -7.3, -8.1], "rev-vdW-DF2": [-8.1, -9.0, -9.5], "optB88-vdW": [-4.4, -6.0, -7.0], "HSE06-D3(BJ)": [-5.8, -7.1, -7.9], "ωB97M-V": [-5.5, -6.9, -7.8], "spread": [3.7, 3.0, 2.5]}}, "reactions": [{"equation": "Mo(CO)₆ → Mo(CO)₅* + CO", "vibrations": "calculated and estimated", "over_its_transition_state_from_the_bound_molecule": {"log10_prefactor_per_second_at_250_C": 12.0, "log10_rate_constant_per_second": {"r²SCAN+rVV10": [-1.9, 0.8, 2.6], "rev-vdW-DF2": [-2.8, 0.1, 2.0], "optB88-vdW": [-1.7, 1.0, 2.7], "HSE06-D3(BJ)": [-2.9, 0.0, 1.9], "ωB97M-V": [-1.2, 1.3, 3.1], "spread": [1.7, 1.3, 1.2]}}, "log10_rate_per_site_per_second_if_it_were_the_only_reaction": {"r²SCAN+rVV10": [-8.0, -6.5, -5.5], "rev-vdW-DF2": [-10.9, -8.9, -7.5], "optB88-vdW": [-6.1, -5.0, -4.3], "HSE06-D3(BJ)": [-8.7, -7.1, -6.0], "ωB97M-V": [-6.7, -5.6, -4.7], "spread": [4.8, 3.9, 3.2]}}, {"equation": "Mo(CO)₆ → MoC₆O₆(NH₂)*, with what it took from the face in brackets", "vibrations": "estimated", "over_its_transition_state_from_the_bound_molecule": {"log10_prefactor_per_second_at_250_C": 11.6, "log10_rate_constant_per_second": {"r²SCAN+rVV10": [-7.0, -3.5, -1.0], "rev-vdW-DF2": [-6.7, -3.2, -0.8], "optB88-vdW": [-8.0, -4.2, -1.7], "HSE06-D3(BJ)": [-6.7, -3.2, -0.9], "ωB97M-V": [-9.7, -5.7, -2.9], "spread": [3.0, 2.5, 2.1]}}, "log10_rate_per_site_per_second_if_it_were_the_only_reaction": {"r²SCAN+rVV10": [-13.0, -10.8, -9.2], "rev-vdW-DF2": [-14.8, -12.2, -10.9], "optB88-vdW": [-12.4, -10.2, -8.9], "HSE06-D3(BJ)": [-12.5, -10.3, -9.0], "ωB97M-V": [-15.3, -12.6, -10.8], "spread": [2.9, 2.4, 2.0]}}, {"equation": "[C₂H₃O₂]* + Mo(CO)₆ → [C₂H₃O₂]Mo(CO)₅* + CO, where the inhibitor's group is in square brackets", "vibrations": "calculated and estimated", "over_its_transition_state_from_the_bound_molecule": {"log10_prefactor_per_second_at_250_C": 12.8, "arrhenius_activation_energy_eV_at_250_C": {"r²SCAN+rVV10": 1.18, "rev-vdW-DF2": 1.16, "optB88-vdW": 1.15, "HSE06-D3(BJ)": 1.26, "ωB97M-V": 1.21}, "log10_rate_constant_per_second": {"r²SCAN+rVV10": [-1.2, 1.5, 3.3], "rev-vdW-DF2": [-1.0, 1.7, 3.5], "optB88-vdW": [-0.9, 1.7, 3.5], "HSE06-D3(BJ)": [-2.2, 0.7, 2.6], "ωB97M-V": [-1.6, 1.2, 3.0], "spread": [1.3, 1.0, 0.9]}}, "log10_reverse_rate_constant_per_second": {"r²SCAN+rVV10": [6.2, 7.4, 8.2], "rev-vdW-DF2": [6.2, 7.4, 8.2], "optB88-vdW": [5.9, 7.2, 8.0], "HSE06-D3(BJ)": [5.3, 6.7, 7.6], "ωB97M-V": [4.8, 6.3, 7.3], "spread": [1.4, 1.1, 0.9]}, "desorption_of_its_by_product": "at once", "log10_chance_that_a_colliding_molecule_reacts_before_it_leaves": {"r²SCAN+rVV10": [-11.5, -10.0, -9.0], "rev-vdW-DF2": [-13.3, -11.4, -10.2], "optB88-vdW": [-9.5, -8.4, -7.6], "HSE06-D3(BJ)": [-12.2, -10.6, -9.4], "ωB97M-V": [-11.3, -9.9, -8.8], "spread": [3.8, 3.0, 2.6]}, "log10_rate_per_site_per_second_if_it_were_the_only_reaction": {"r²SCAN+rVV10": [-7.3, -5.8, -4.8], "rev-vdW-DF2": [-9.1, -7.3, -6.1], "optB88-vdW": [-5.3, -4.3, -3.5], "HSE06-D3(BJ)": [-8.0, -6.4, -5.3], "ωB97M-V": [-7.1, -5.7, -4.7], "spread": [3.8, 3.0, 2.6]}}]}}, "run_times": ["annealing of the layer with the learned potential PET-MAD and D3(BJ), 2 runs (121 to 125 atoms): 413 to 1,062 s each on 16 vCPUs (AMD EPYC).", "search for the precursor's poses on the layer with the learned potential PET-MAD and D3(BJ), 2 runs (134 to 138 atoms): 893 to 1,272 s each on 16 vCPUs (AMD EPYC).", "search for the precursor's reaction in the layer with the learned potential PET-MAD and D3(BJ), 6 runs (134 to 138 atoms): 2,329 to 4,498 s each on 16 vCPUs (AMD EPYC).", "r²SCAN+rVV10 relaxation of a molecule in the DFT code, with the learned potential PET-MAD choosing the steps, 2 runs (2 to 13 atoms): 14 to 85 s each on 8 vCPUs (AMD EPYC).", "r²SCAN+rVV10 single point of a molecule in the DFT code, with a search for lower electronic states, 2 runs (2 to 13 atoms): 18 to 46 s each on 8 vCPUs (AMD EPYC).", "r²SCAN+rVV10 relaxation, with the learned potential PET-MAD choosing the steps, 25 runs (121 to 138 atoms): 20 to 172 s each on 16 vCPUs (AMD EPYC, Intel Xeon).", "anneals by molecular dynamics, and relaxations with a learned potential, and not DFT, 10 runs (134 to 138 atoms): 39 to 179 s each on one shared H100.", "r²SCAN+rVV10 single point, with a search for lower electronic states, 20 runs (121 to 138 atoms): 54 to 126 s each on 16 vCPUs (AMD EPYC).", "r²SCAN+rVV10 search for a saddle in the DFT code, with the learned potential PET-MAD choosing the steps, 9 runs (134 to 138 atoms): 97 to 218 s each on 16 vCPUs (AMD EPYC).", "rev-vdW-DF2 single point, with a search for lower electronic states, 2 runs (121 to 125 atoms): 44 to 51 s each on 16 vCPUs (AMD EPYC).", "optB88-vdW single point, with a search for lower electronic states, 2 runs (121 to 125 atoms): 45 to 51 s each on 16 vCPUs (AMD EPYC).", "HSE06-D3(BJ) single point, with a search for lower electronic states, 2 runs (121 to 125 atoms): 18 to 20 s each on one H200.", "ωB97M-V single point, with a search for lower electronic states, 2 runs (121 to 125 atoms): 24 to 25 s each on one H200.", "rev-vdW-DF2 single point of a molecule in the DFT code, with a search for lower electronic states, 2 runs (2 to 13 atoms): 12 to 25 s each on 8 vCPUs (AMD EPYC).", "optB88-vdW single point of a molecule in the DFT code, with a search for lower electronic states, 2 runs (2 to 13 atoms): 10 to 25 s each on 8 vCPUs (AMD EPYC).", "HSE06-D3(BJ) single point of a molecule in the DFT code, with a search for lower electronic states (13 atoms): 9 s on one H200.", "ωB97M-V single point of a molecule in the DFT code, with a search for lower electronic states (13 atoms): 17 s on one H200.", "HSE06-D3(BJ) single point of a molecule in the DFT code, with a search for lower electronic states (2 atoms): 11 s on 8 vCPUs (AMD EPYC).", "ωB97M-V single point of a molecule in the DFT code, with a search for lower electronic states (2 atoms): 28 s on 8 vCPUs (AMD EPYC).", "rev-vdW-DF2 single points on 9 structures in the DFT code, with a search for lower electronic states, 2 runs (134 to 138 atoms): 507 to 527 s each on 16 vCPUs (AMD EPYC).", "optB88-vdW single points on 9 structures in the DFT code, with a search for lower electronic states, 2 runs (134 to 138 atoms): 489 to 542 s each on 16 vCPUs (AMD EPYC).", "HSE06-D3(BJ) single points on 9 structures in the DFT code, with a search for lower electronic states, 2 runs (134 to 138 atoms): 111 to 210 s each on one H200.", "ωB97M-V single points on 9 structures in the DFT code, with a search for lower electronic states, 2 runs (134 to 138 atoms): 247 to 256 s each on one H200.", "r²SCAN+rVV10 force constants by finite differences in the DFT code, 3 runs (134 to 138 atoms): 832 to 1,103 s each on 16 vCPUs (AMD EPYC).", "r²SCAN+rVV10 force constants by finite differences in the DFT code (13 atoms): 432 s on 8 vCPUs (AMD EPYC)."]}